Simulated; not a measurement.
{"formula": "Si3N4", "crystal": "β-Si3N4", "space_group": "P6_3/m", "property": "how much a point defect lowers the lattice thermal conductivity", "of": {"defect": "Ca on Si's site", "site": "6h (0.1754, 0.406, 0.25)", "charge": -2, "unpaired_electrons": 0, "guest's_distance_from_that_site_in_r²SCAN_Å": 0.19, "masses_amu": {"Ca": 40.1, "Si": 28.1}, "1e20_per_cm3_as_percent_of_the_atoms": 0.1}, "series": ["Defects on Si's site in β-Si3N4, at a charge of −2, as scatterers of heat", "Ca on Si's site in β-Si3N4, at each charge, as a scatterer of heat", "Ca on Si's site in different crystals, at a charge of −2, as a scatterer of heat"], "method": {"programs": "VASP 6.6.1 for the forces, phono3py 4.13 for three-phonon scattering and the Boltzmann equation, FourPhonon 1.3 for four-phonon scattering, and our own scripts for the sum over the three lowest branches, isotope scattering (by Tamura's formula), relaxations, force constants and T-matrix", "steps": ["The defect's spin and starting structure were taken from a separate search of ours in VASP, among several structures. By that search's energies in r²SCAN, set against HSE06's band edges, this is its stable charge for Fermi levels from 2.21 to 5.77 eV above the valence-band top, in a gap of 5.77 eV.", "It was relaxed in r²SCAN in supercells of 84 and 210 sites, and from r²SCAN's structure in HSE06 and in PBEsol in 84, each at that method's own lattice constants, in a uniform background charge. Its distances and stretching constants are given for the large supercell in r²SCAN, and for the small one in the other two.", "In each of those, force constants were calculated for the guest and its first neighbours, and for any far-moved or spin-bearing atoms and their neighbours, by moves of ±0.02 Å, with symmetry used for equivalent atoms. In r²SCAN's small supercell that was done for the nearest 17 atoms, out to about the second neighbours, and every method takes the outer ones' part from there. HSE06 and PBEsol take the change from the small supercell to the large one from r²SCAN. Further out, to about 9 Å, the change in the force constants comes from the defect's strain and the pure crystal's third-order constants.", "Each phonon's rate of scattering is the T-matrix's, which holds to all orders for one defect in an endless crystal (after Mingo and others, 2010). It's averaged over the defect's orientations, multiplied by the concentration, and added to the phonon's other rates. A rate that is given for a frequency is a weighted mean over the phonons within about 12% of it, each scaled to it as the fourth power (or within about 20% and as the square, for the pure crystal's). So near a sharp resonance it can be far from the rate at that very frequency. Mass and bonds interfere, so their separate parts don't add up to the whole. A resonance here is a frequency at which one scattering channel's phase shift rises through an odd multiple of π/2, where that channel scatters as strongly as it can. It may be sharp or very broad, and is counted only if the shift goes on by at least 0.1π before it falls back. The shifts are found with the crystal's spectrum smoothed over about 0.2% of its highest frequency, so a resonance that needs a sharper feature of that spectrum, such as a flat band's edge, isn't counted. In 200 tests on coarser grids of frequencies and wavevectors, 96% gave the same result within 3%. In the others the lowest resonance moved by up to 60%, or was found on only one grid.", "The pure crystal was relaxed in each method, at 0 K and with no thermal expansion. HSE06's was relaxed in r²SCAN with the hybrid's change in the forces and stress added, as found in a supercell of 84 atoms.", "Its harmonic force constants come from moving each atom by ±0.02 Å, in r²SCAN in a supercell of 210 atoms. HSE06's and PBEsol's are those, plus the method's own difference from r²SCAN in 84 atoms. Each supercell has one k-point, away from Γ, and a cutoff of 420 eV. The dipoles' long-range part has VASP's Born charges in PBEsol, and the electronic permittivity in r²SCAN from our DFT code. It's multiplied by 1.01 in HSE06 and 0.93 in PBEsol, as fitted to their distant force constants.", "Its third- and fourth-order constants were fitted to the forces in small, randomly shaken supercells, in r²SCAN and in PBEsol. HSE06 has no fit of its own. It takes r²SCAN's, with the third order multiplied by 1.01, the ratio of the two methods' cubic forces in one shaken supercell.", "The conductivity is the lattice's alone, with three-phonon, four-phonon and natural isotope scattering, and is a mean over directions unless one is named. Relaxation times were summed over a mesh of 1,701 wavevectors, except in the three lowest branches, which our own script summed over 6,000 distinct ones that crowd towards Γ. There the three- and four-phonon rates are interpolated, with the three-phonon ones near Γ calculated on meshes two and four times as fine. For longer waves than were calculated, both are taken to fall as the square of the frequency. What the full solution of the Boltzmann equation adds to the relaxation times' result was taken from a mesh of 275 wavevectors, and the tunnelling between branches was added."], "known_error": "This method missed our pass mark against measurements at 300 K. For 11 impurities that give few free carriers, r²SCAN's added thermal resistivity is typically off by a factor of 1.6, either way, where the mark was 1.5. The worst three are off by 2.5 to 3, and the conductivity itself typically by 22%. Of 21 pairs of their samples that differ clearly, 15 are in the right order. A twelfth impurity gave no result. It's much worse for dopants that give free carriers. For five in Si, 3C-SiC and GaN, the measured added resistivity is typically four times r²SCAN's, and can be far more, probably because the carriers' own scattering is left out. So these values aren't those of a crystal with that many free carriers. The change in the force constants is cut off beyond the nearest atoms, in every method alike. Against r²SCAN's own forces for a frozen sound wave, on ten dopants, that put the bonds' part of the scattering off by about 10% in the middle of the acoustic band, and by a typical factor of 1.5 (2.7 at worst) at the lowest frequencies tested, either way. Against published calculations of 12 defects, r²SCAN's added resistivity is within 40% for nine. For three shallow dopants it's about two to four times smaller than theirs, which we haven't explained."}, "results": {"r²SCAN": {"mean_conductivity_at_300_K_without_free_carriers_W_per_m_K": {"pure": 208, "1e17 per cm³": 207, "1e18 per cm³": 196, "1e19 per cm³": 141, "1e20 per cm³": 60.6, "1e21 per cm³": 22.0}, "defects_per_cm3_that_lower_it_by": {"a tenth": 1.8e+18, "half": 2.7e+19}, "with_1e20_defects_per_cm3": {"fall_at_300_K_percent": 71, "added_thermal_resistivity_at_300_K_m_K_per_kW": 12, "conductivity_at_300_K_with_part_of_the_scattering_W_per_m_K": {"the change of mass alone": 191, "the change of the bonds alone": 63.2}, "other_conductivities_W_per_m_K": {"across c, at 300 K": {"pure": 143, "with_defects": 46.5}, "along c, at 300 K": {"pure": 337, "with_defects": 88.8}, "at 200 K": {"pure": 395, "with_defects": 83.3}, "at 400 K": {"pure": 137, "with_defects": 49.6}, "at 600 K": {"pure": 80.8, "with_defects": 37.5}, "with boundaries that limit free paths to 20 nm, at 300 K": {"pure": 25.1, "with_defects": 15.3}, "with boundaries that limit free paths to 100 nm, at 300 K": {"pure": 66.8, "with_defects": 25.1}, "with boundaries that limit free paths to 1000 nm, at 300 K": {"pure": 143, "with_defects": 35.3}}, "below_which_half_of_the_heat_is_carried_by_relaxation_times_at_300_K": {"frequency_THz": {"pure": 5.0}, "free_path_nm": {"pure": 260}}, "mean_scattering_rates_of_phonons_at_300_K_per_ns": {"2 THz": {"by_the_defects": 12, "by_their_mass_alone": 0.024, "by_their_bonds_alone": 9.1, "in_the_pure_crystal": 5.8}, "3 THz": {"by_the_defects": 300, "by_their_mass_alone": 0.17, "by_their_bonds_alone": 200, "in_the_pure_crystal": 13}, "4 THz": {"by_the_defects": 200, "by_their_mass_alone": 0.46, "by_their_bonds_alone": 200, "in_the_pure_crystal": 17}, "6 THz": {"by_the_defects": 260, "by_their_mass_alone": 3.8, "by_their_bonds_alone": 280, "in_the_pure_crystal": 37}, "8 THz": {"by_the_defects": 210, "by_their_mass_alone": 11, "by_their_bonds_alone": 210, "in_the_pure_crystal": 52}, "12 THz": {"by_the_defects": 170, "by_their_mass_alone": 11, "by_their_bonds_alone": 160, "in_the_pure_crystal": 86}}}, "lowest_resonance": {"frequency_THz": 3.1}, "the_guest's_neighbours": [{"to": "2 N", "distance_Å": 2.12, "stretching_constant_eV_per_Å2": 12.1}, {"to": "2 N", "distance_Å": 2.14, "stretching_constant_eV_per_Å2": 10.9}], "Si's_neighbours_in_the_pure_crystal": [{"to": "4 N", "distance_Å": 1.73, "stretching_constant_eV_per_Å2": 15.8}], "principal_stiffnesses_against_moving_that_atom_alone_eV_per_Å2": {"Ca": [15.2, 18.7, 24.3], "Si in the pure crystal": [33.6, 36.5, 38.8]}}, "HSE06": {"mean_conductivity_at_300_K_without_free_carriers_W_per_m_K": {"pure": 207, "1e17 per cm³": 206, "1e18 per cm³": 195, "1e19 per cm³": 142, "1e20 per cm³": 61.9, "1e21 per cm³": 22.8}, "defects_per_cm3_that_lower_it_by": {"a tenth": 1.9e+18, "half": 2.8e+19}, "with_1e20_defects_per_cm3": {"fall_at_300_K_percent": 70, "added_thermal_resistivity_at_300_K_m_K_per_kW": 11, "conductivity_at_300_K_with_part_of_the_scattering_W_per_m_K": {"the change of mass alone": 190, "the change of the bonds alone": 64.6}, "other_conductivities_W_per_m_K": {"across c, at 300 K": {"pure": 143, "with_defects": 47.8}, "along c, at 300 K": {"pure": 336, "with_defects": 90.0}, "at 200 K": {"pure": 391, "with_defects": 85.1}, "at 400 K": {"pure": 137, "with_defects": 50.6}, "at 600 K": {"pure": 81.0, "with_defects": 38.2}, "with boundaries that limit free paths to 20 nm, at 300 K": {"pure": 25.3, "with_defects": 15.5}, "with boundaries that limit free paths to 100 nm, at 300 K": {"pure": 67.2, "with_defects": 25.4}, "with boundaries that limit free paths to 1000 nm, at 300 K": {"pure": 143, "with_defects": 36.0}}, "below_which_half_of_the_heat_is_carried_by_relaxation_times_at_300_K": {"frequency_THz": {"pure": 5.0}, "free_path_nm": {"pure": 260}}, "mean_scattering_rates_of_phonons_at_300_K_per_ns": {"2 THz": {"by_the_defects": 9.3, "by_their_mass_alone": 0.024, "by_their_bonds_alone": 7.4, "in_the_pure_crystal": 6.0}, "3 THz": {"by_the_defects": 260, "by_their_mass_alone": 0.17, "by_their_bonds_alone": 160, "in_the_pure_crystal": 13}, "4 THz": {"by_the_defects": 200, "by_their_mass_alone": 0.46, "by_their_bonds_alone": 210, "in_the_pure_crystal": 17}, "6 THz": {"by_the_defects": 260, "by_their_mass_alone": 3.8, "by_their_bonds_alone": 280, "in_the_pure_crystal": 37}, "8 THz": {"by_the_defects": 210, "by_their_mass_alone": 11, "by_their_bonds_alone": 210, "in_the_pure_crystal": 53}, "12 THz": {"by_the_defects": 170, "by_their_mass_alone": 11, "by_their_bonds_alone": 160, "in_the_pure_crystal": 86}}}, "lowest_resonance": {"frequency_THz": 3.2}, "the_guest's_neighbours": [{"to": "2 N", "distance_Å": 2.11, "stretching_constant_eV_per_Å2": 12.1}, {"to": "2 N", "distance_Å": 2.13, "stretching_constant_eV_per_Å2": 11.0}], "Si's_neighbours_in_the_pure_crystal": [{"to": "4 N", "distance_Å": 1.73, "stretching_constant_eV_per_Å2": 16.1}], "principal_stiffnesses_against_moving_that_atom_alone_eV_per_Å2": {"Ca": [15.2, 18.7, 24.1], "Si in the pure crystal": [33.9, 37.0, 39.3]}}, "PBEsol": {"mean_conductivity_at_300_K_without_free_carriers_W_per_m_K": {"pure": 165, "1e17 per cm³": 164, "1e18 per cm³": 156, "1e19 per cm³": 116, "1e20 per cm³": 50.9, "1e21 per cm³": 18.3}, "defects_per_cm3_that_lower_it_by": {"a tenth": 2.1e+18, "half": 3.1e+19}, "with_1e20_defects_per_cm3": {"fall_at_300_K_percent": 69, "added_thermal_resistivity_at_300_K_m_K_per_kW": 14, "conductivity_at_300_K_with_part_of_the_scattering_W_per_m_K": {"the change of mass alone": 153, "the change of the bonds alone": 53.0}, "other_conductivities_W_per_m_K": {"across c, at 300 K": {"pure": 113, "with_defects": 38.7}, "along c, at 300 K": {"pure": 267, "with_defects": 75.2}, "at 200 K": {"pure": 306, "with_defects": 67.7}, "at 400 K": {"pure": 110, "with_defects": 42.0}, "at 600 K": {"pure": 65.5, "with_defects": 31.8}, "with boundaries that limit free paths to 20 nm, at 300 K": {"pure": 23.3, "with_defects": 14.4}, "with boundaries that limit free paths to 100 nm, at 300 K": {"pure": 59.0, "with_defects": 23.1}, "with boundaries that limit free paths to 1000 nm, at 300 K": {"pure": 118, "with_defects": 31.9}}, "below_which_half_of_the_heat_is_carried_by_relaxation_times_at_300_K": {"frequency_THz": {"pure": 4.9}, "free_path_nm": {"pure": 210}}, "mean_scattering_rates_of_phonons_at_300_K_per_ns": {"2 THz": {"by_the_defects": 21, "by_their_mass_alone": 0.03, "by_their_bonds_alone": 15, "in_the_pure_crystal": 7.8}, "3 THz": {"by_the_defects": 280, "by_their_mass_alone": 0.19, "by_their_bonds_alone": 250, "in_the_pure_crystal": 17}, "4 THz": {"by_the_defects": 220, "by_their_mass_alone": 0.5, "by_their_bonds_alone": 170, "in_the_pure_crystal": 21}, "6 THz": {"by_the_defects": 250, "by_their_mass_alone": 4.5, "by_their_bonds_alone": 260, "in_the_pure_crystal": 45}, "8 THz": {"by_the_defects": 210, "by_their_mass_alone": 9.9, "by_their_bonds_alone": 210, "in_the_pure_crystal": 66}, "12 THz": {"by_the_defects": 160, "by_their_mass_alone": 11, "by_their_bonds_alone": 150, "in_the_pure_crystal": 110}}}, "lowest_resonance": {"frequency_THz": 2.9}, "the_guest's_neighbours": [{"to": "2 N", "distance_Å": 2.11, "stretching_constant_eV_per_Å2": 11.6}, {"to": "2 N", "distance_Å": 2.13, "stretching_constant_eV_per_Å2": 10.4}], "Si's_neighbours_in_the_pure_crystal": [{"to": "4 N", "distance_Å": 1.74, "stretching_constant_eV_per_Å2": 15.6}], "principal_stiffnesses_against_moving_that_atom_alone_eV_per_Å2": {"Ca": [14.1, 17.9, 23.1], "Si in the pure crystal": [31.8, 35.1, 37.2]}}}, "agreement": "At 300 K, 1e20 of these defects per cm³ lower the mean conductivity by 71% in r²SCAN, 70% in HSE06 and 69% in PBEsol. So the methods agree closely on the added resistivity, whose largest value is 1.20 times the smallest. Beside that of the Si that it replaces, the guest's mean stiffness is 47% lower in r²SCAN, 47% lower in HSE06 and 47% lower in PBEsol. In every method the change of the bonds alone scatters more than that of mass. The lowest resonance is at 3.1 THz in r²SCAN, 3.2 THz in HSE06 and 2.9 THz in PBEsol.", "structure": {"host": {"cell_in_Å": {"r²SCAN": {"a": 7.605, "c": 2.906}, "HSE06": {"a": 7.598, "c": 2.902}, "PBEsol": {"a": 7.626, "c": 2.911}}, "sites_in_r²SCAN": [["Si", "6h", 0.1754, 0.406, 0.25], ["N", "2c", 0.3333, 0.6667, 0.25], ["N", "6h", 0.3303, 0.299, 0.25]], "starting_structure": "a measured one from the Crystallography Open Database"}, "the_guest's_place_in_r²SCAN_as_fractions_of_the_cell": [0.153, 0.41, 0.25], "nearby_atoms_in_r²SCAN_in_Å_from_the_guest_with_x_along_a_and_y_in_the_plane_of_a_and_b": [["Ca", 0.0, 0.0, 0.0], ["N", -0.88, -0.57, 1.84], ["N", -0.88, -0.57, -1.84], ["N", 0.46, 2.08, 0.0], ["N", 1.98, -0.82, 0.0], ["N", -2.34, 1.67, 0.0], ["Si", -0.99, 2.82, 0.0], ["Si", 0.15, -0.06, -2.99], ["Si", 0.15, -0.06, 2.99], ["Si", -2.12, -1.57, 1.53], ["Si", -2.12, -1.57, -1.53], ["N", -2.02, -2.46, 0.0], ["Si", 2.03, 2.48, 0.0], ["Si", 2.64, -1.19, 1.45], ["Si", 2.64, -1.19, -1.45]]}, "notes": {"on all the methods": ["These values are for this defect alone, spread at random, with no clusters or precipitates. The higher concentrations may be far more than the crystal can dissolve.", "A charged defect comes with free carriers or with other defects that balance its charge, and their own scattering is left out, as is any heat that carriers conduct. For a shallow dopant, the free carriers can scatter more than the dopant does.", "The charge's pull on the ions is included only within the supercell. In 16 tests in r²SCAN, carrying it on to 11 Å by Coulomb's law typically raised the added resistivity by about 10% (from −4 to +21%), so it's probably a little low here, unless other charges screen that pull. The rates at the lowest frequencies typically rose by half, and at most nearly threefold, while some others fell. In 56 more tests it moved the lowest resonance by over 10% in about a tenth, and at most by a factor of two.", "In r²SCAN the defect has less symmetry in the small supercell than in the large one. So where HSE06 and PBEsol split neighbours or stiffnesses that are alike in r²SCAN, that's probably their small supercell's doing.", "Spin–orbit coupling is left out.", "In r²SCAN, the added resistivity at 1e20 per cm³ changes by 1.6% without the finest mesh of wavevectors, by relaxation times, and by 0.56% if the second neighbours' own force constants come from the strain alone.", "Our conductivity of pure β-Si3N4 is about twice the measured one in r²SCAN and HSE06, and 1.5 times in PBEsol. Li and others (1999) found 69 W/(m K) across c and 180 along it, in single grains of a ceramic, and Tatsumi, Togo and Tanaka (arXiv:1612.08480), who quote that, calculated nearly the same. We haven't explained the gap, though fresh force constants in PBEsol gave our own value again within 5%. So our conductivities, and the shares by which defects lower them, may be much too high.", "The pure crystal's own force constants and scattering rates were calculated once beforehand, in 600 core-hours, which the runs below leave out.", "VASP prints its BRMIX warning once in a charged cell's first, rough run, since that starts from neutral atoms' density. That one is harmless."]}, "run_times": ["r²SCAN relaxation in VASP (84 atoms): 424 s on 16 vCPUs (AMD EPYC).", "r²SCAN force constants in VASP, 3 runs (84 atoms): 888 to 2,590 s each on 16 vCPUs (AMD EPYC, Intel Xeon).", "the change in the force constants, and the supercell's stability, 4 runs: 1 to 3 s each on 4 vCPUs (AMD EPYC, Intel Xeon).", "r²SCAN relaxation in VASP (210 atoms): 768 s on 32 vCPUs (Intel Xeon).", "r²SCAN force constants in VASP, 8 runs (210 atoms): 1,309 to 1,905 s each on 32 vCPUs (AMD EPYC, Intel Xeon).", "the change in the force constants, matched between the supercells, 3 runs: 2 to 3 s each on 4 vCPUs (AMD EPYC, Intel Xeon).", "the T-matrix, and the Boltzmann equation in phono3py, 3 runs: 153 to 167 s each on 16 vCPUs (Intel Xeon).", "the scattering's phase shifts, for any resonances, 3 runs: 67 to 93 s each on 16 vCPUs (AMD EPYC, Intel Xeon).", "HSE06 relaxation in VASP (84 atoms): 404 s on 16 vCPUs (AMD EPYC).", "HSE06 force constants in VASP, 6 runs (84 atoms): 1,322 to 2,528 s each on 16 vCPUs (AMD EPYC).", "PBEsol relaxation in VASP (84 atoms): 166 s on 16 vCPUs (AMD EPYC).", "PBEsol force constants in VASP (84 atoms): 1,450 s on 16 vCPUs (AMD EPYC)."]}